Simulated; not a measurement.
{"formula": "Rb3NdAc2O6", "space_group": "C2/m", "property": "electric field gradients and quadrupole couplings", "method": {"name": "r²SCAN", "program": "our DFT code", "known_error": "In our tests on 74 crystals, 83 quadrupole couplings of various elements lay typically 10% from the measured ones, and within 25% four times in five, though small ones can be far off."}, "notes": ["The gradients are for atoms at rest. Vzz is the tensor's principal value of largest size. A coupling is the size of eQVzz/h, for the isotope's tabulated quadrupole moment Q (Stone, IAEA, INDC(NDS)-0833, 2021). A site's number counts its element's sites in the structure's order.", "We haven't compared a gradient at Ac with measurement, so the known error doesn't cover it.", "Any hyperfine field from the 4f moments of Nd is left out.", "The values leave out spin–orbit coupling.", "The remaining notes are on the crystal's structure and ground state.", "Nd is calculated as trivalent, with its 4f electrons held in the core, so their moment and levels are left out. Its PAW file is pslibrary's, regenerated with an added f projector that was set by agreement with VASP.", "The gap in r²SCAN is usually too narrow, but the 4f levels that are left out, above all Pr's and Tb's, can really lie inside a wide gap, and make the real one narrower still."], "structure": {"cell": {"a": 6.577, "b": 11.394, "c": 6.931, "beta": 108.41}, "sites": [["Rb", "2a", 0, 0, 0], ["Rb", "4g", 0, 0.3366, 0], ["Nd", "2d", 0, 0.5, 0.5], ["Ac", "4h", 0, 0.1668, 0.5], ["O", "4i", 0.2403, 0, 0.6851], ["O", "8j", 0.2223, 0.3394, 0.6853]], "relaxed_in": "r²SCAN", "starting_structure": "a calculated one from the Alexandria database"}, "values": {"sites": {"Rb1": {"Vzz_1e21_V_per_m2": -7.67, "asymmetry": 0.02, "Vzz_axis": "at 41° to its shortest bond (to O)", "isotope": "87Rb", "quadrupole_coupling_size_MHz": 24.7, "highest_NQR_line_MHz": 12.4}, "Rb2": {"Vzz_1e21_V_per_m2": -7.34, "asymmetry": 0.02, "Vzz_axis": "at 49° to its shortest bond (to O)", "isotope": "87Rb", "quadrupole_coupling_size_MHz": 23.7, "highest_NQR_line_MHz": 11.8}, "Nd": {"Vzz_1e21_V_per_m2": null}, "Ac": {"Vzz_1e21_V_per_m2": 46.2, "asymmetry": 0.01}, "O1": {"Vzz_1e21_V_per_m2": 0.95, "asymmetry": 0.58, "isotope": "17O", "quadrupole_coupling_size_MHz": 0.589, "highest_NQR_line_MHz": 0.167}, "O2": {"Vzz_1e21_V_per_m2": 1.04, "asymmetry": 0.55, "isotope": "17O", "quadrupole_coupling_size_MHz": 0.641, "highest_NQR_line_MHz": 0.183}}}, "ground_state": {"method": "r²SCAN", "program": "our DFT code", "energy_above_hull_meV_per_atom": 4, "magnetic_order_without_4f_moments": "none"}, "notes_on_the_results": {"notes": ["In 10²¹ V/m², Vzz comes out as +14.7 (asymmetry 0.01) at Nd. That isn't given as a value, since the 4f electrons are frozen as a round shell, which leaves out their own gradient."]}, "run_times": {"this_property": ["Our DFT code, r²SCAN single point with electric field gradients (12 atoms, 180 k-points): 13 s on 4 vCPUs (AMD EPYC)."]}}